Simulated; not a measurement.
{"formula": "Sc4Hf3Zr2", "space_group": "P3m1", "property": "altermagnetism and spin splitting", "method": {"name": "r²SCAN", "program": "dft", "known_error": "Its classing of a given order agreed with a second analysis for all 137 antiferromagnets in our tests, so it is as sure as the calculated order and structure."}, "notes": ["These values belong to the calculated collinear order, which may well not be the real one, and another order would have others.", "The values leave out spin–orbit coupling.", "The remaining notes are on the crystal's structure and ground state.", "r²SCAN can give a metal moments that are too large, or that the real one lacks, and can choose the wrong order."], "caution": "The crystal's structure or ground state is in some doubt; see the notes after the results.", "structure": {"cell": {"a": 3.233, "c": 23.524}, "sites": [["Sc", "1a", 0, 0, 0], ["Sc", "1a", 0, 0, 0.2156], ["Sc", "1b", "1/3", "2/3", 0.3325], ["Sc", "1b", "1/3", "2/3", 0.5463], ["Hf", "1a", 0, 0, 0.4409], ["Hf", "1a", 0, 0, 0.7788], ["Hf", "1b", "1/3", "2/3", 0.1076], ["Zr", "1b", "1/3", "2/3", 0.6746], ["Zr", "1b", "1/3", "2/3", 0.8866]], "relaxed_in": "r²SCAN", "starting_structure": "a calculated one from the Alexandria database"}, "values": {"is_altermagnet": false, "largest_spin_moment_within_a_sphere_μB": 0.33}, "ground_state": {"method": "r²SCAN", "program": "dft", "energy_above_hull_meV_per_atom": 55, "magnetic_order": "antiferromagnetic", "kind_of_order_is_decided_in_this_method": false}, "notes_on_the_results": {"notes": ["In the calculated order, spins are parallel out to 15.65 Å, and opposed in all of the Sc2–Sc4 pairs at 15.85 Å and in none of the Sc2–Sc2 pairs at 16.17 Å. An element's sites are numbered as they come in the structure. The real crystal's pattern can be another.", "It isn't an altermagnet, since a translation takes one spin's atoms to the other's, which makes the two spins' bands the same at every k-point. None of the orders that were searched is one.", "The remaining notes are on the crystal's structure and ground state.", "The magnetic order is undecided, since the lowest states are too close to rank with confidence."]}}